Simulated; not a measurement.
{"formula": "Fe7Sb10O18Cl8", "space_group": "P-1", "property": "one free layer's structure and bands, and the energy to peel it off the crystal", "method": {"name": "r²SCAN+U+rVV10 (U = 2.5 eV on Fe), with HSE06 for the gap that is marked so", "program": "dft", "known_error": "Layers with moments or a Hubbard U are all but untested against measurement, and in our tests of r²SCAN+rVV10 on others its exfoliation energies lay within the wide scatter of measurements for three crystals and 35% under the one measurement for a fourth, the gaps of 11 monolayers were on average a fifth narrower than tunnelling spectra give on a substrate (which itself narrows them), and the ionisation energies of three dichalcogenides were within 0.15 eV of the usual values on a substrate, so that with the narrow gaps their affinities came out 0.4 to 0.6 eV too large, while wide-gap BN's ionisation energy was 1.5 eV too small. Those tests were all without HSE06."}, "notes": ["Here k is in the reciprocal vectors of the layer's cell.", "The layer's gap and levels depend on the Hubbard U, and on the program: in our tests on three such layers, two programs' gaps differed by 0.03 to 0.5 eV.", "The layer's other figures leave out spin–orbit coupling.", "The free layer keeps the order of spins that it has within the crystal, and no other was tried.", "The shortest contact between the crystal's layers is O–Cl.", "The layer was relaxed with about 14 Å of vacuum between its images, keeping its symmetry, and wasn't tested for distortions or unstable vibrations. Its cell is converged to about 0.3% by its stress, with any steps made between relaxations in fixed cells.", "The space group and the ground state are the bulk crystal's, as are the sizes of the errors in the later notes, though their warnings about the method hold for the layer too.", "The remaining notes are on the crystal's structure and ground state.", "In our tests on oxides, the gap in r²SCAN with a U missed measured ones by 0.5 eV on average, and was about as often too wide as too narrow.", "r²SCAN+U+rVV10 can choose the wrong magnetic order, or give one to a crystal that really has none."], "caution": "Some of these results are doubtful; see the notes after them.", "structure": {"free_layer": {"layer_group_in_its_standard_setting": "p-1", "cell": {"a": 9.88, "b": 10.515, "gamma": 97.16}, "columns": ["element", "x", "y", "height_Å", "moment_within_its_sphere_μB"], "atoms": [["Fe", 0.4019, 0.0863, -0.888, -3.38], ["Fe", 0.5604, 0.3815, -0.571, -3.4], ["Fe", 0.7564, 0.6824, -0.462, 3.44], ["Fe", 0.0, 0.0, 0.0, 3.27], ["Fe", 0.2436, 0.3176, 0.462, 3.44], ["Fe", 0.4396, 0.6185, 0.571, -3.4], ["Fe", 0.5981, 0.9137, 0.888, -3.38], ["Sb", 0.3386, 0.4963, -2.623, 0.0], ["Sb", 0.5393, 0.8416, -2.245, 0.0], ["Sb", 0.7541, 0.1417, -1.582, 0.0], ["Sb", 0.206, 0.7779, -1.579, 0.0], ["Sb", 0.9807, 0.4342, -1.416, 0.0], ["Sb", 0.0193, 0.5658, 1.416, 0.0], ["Sb", 0.794, 0.2221, 1.579, 0.0], ["Sb", 0.2459, 0.8583, 1.582, 0.0], ["Sb", 0.4607, 0.1584, 2.245, 0.0], ["Sb", 0.6614, 0.5037, 2.623, 0.0], ["O", 0.3763, 0.6843, -2.363, 0.0], ["O", 0.1477, 0.5227, -2.152, 0.0], ["O", 0.3642, 0.9162, -1.831, -0.03], ["O", 0.6009, 0.0149, -1.048, -0.05], ["O", 0.3807, 0.4582, -0.766, -0.04], ["O", 0.5785, 0.7689, -0.473, -0.02], ["O", 0.935, 0.5915, -0.397, 0.03], ["O", 0.7195, 0.2821, -0.23, -0.03], ["O", 0.1475, 0.8996, -0.065, 0.03], ["O", 0.8525, 0.1004, 0.065, 0.03], ["O", 0.2805, 0.7179, 0.23, -0.03], ["O", 0.065, 0.4085, 0.397, 0.03], ["O", 0.4215, 0.2311, 0.473, -0.02], ["O", 0.6193, 0.5418, 0.766, -0.04], ["O", 0.3991, 0.9851, 1.048, -0.05], ["O", 0.6358, 0.0838, 1.831, -0.03], ["O", 0.8523, 0.4773, 2.152, 0.0], ["O", 0.6237, 0.3157, 2.363, 0.0], ["Cl", 0.504, 0.2328, -2.639, -0.05], ["Cl", 0.6772, 0.5394, -2.334, 0.0], ["Cl", 0.8724, 0.8707, -1.91, 0.05], ["Cl", 0.1513, 0.186, -1.51, 0.03], ["Cl", 0.8487, 0.814, 1.51, 0.03], ["Cl", 0.1276, 0.1293, 1.91, 0.05], ["Cl", 0.3228, 0.4606, 2.334, 0.0], ["Cl", 0.496, 0.7672, 2.639, -0.05]], "relaxed_in": "r²SCAN+U+rVV10 (U = 2.5 eV on Fe)"}, "bulk_crystal": {"cell": {"a": 9.662, "b": 9.853, "c": 9.884, "alpha": 72.37, "beta": 63.73, "gamma": 65.47}, "sites": [["Fe", "1a", 0, 0, 0], ["Fe", "2i", 0.0179, 0.863, 0.6426], ["Fe", "2i", 0.3384, 0.5871, 0.4691], ["Fe", "2i", 0.3538, 0.7064, 0.7326], ["Sb", "2i", 0.0194, 0.7627, 0.3276], ["Sb", "2i", 0.2974, 0.3442, 0.7962], ["Sb", "2i", 0.3254, 0.481, 0.0921], ["Sb", "2i", 0.3317, 0.9756, 0.4237], ["Sb", "2i", 0.3415, 0.8722, 0.1268], ["O", "2i", 0.0659, 0.0787, 0.5465], ["O", "2i", 0.104, 0.9039, 0.1449], ["O", "2i", 0.2242, 0.0274, 0.2694], ["O", "2i", 0.262, 0.705, 0.2945], ["O", "2i", 0.2658, 0.7972, 0.5564], ["O", "2i", 0.3585, 0.3473, 0.9634], ["O", "2i", 0.4003, 0.4957, 0.6584], ["O", "2i", 0.4398, 0.6146, 0.9128], ["O", "2i", 0.4911, 0.8226, 0.2574], ["Cl", "2i", 0.0294, 0.6093, 0.6354], ["Cl", "2i", 0.0702, 0.7244, 0.9244], ["Cl", "2i", 0.2747, 0.9841, 0.777], ["Cl", "2i", 0.359, 0.3237, 0.4417]], "relaxed_in": "r²SCAN+U+rVV10 (U = 2.5 eV on Fe)", "starting_structure": "a measured one from the Crystallography Open Database"}}, "values": {"exfoliation_energy_meV_per_Å2": 19.7, "exfoliation_energy_meV_per_atom": 47, "layer_band_gap_eV": 2.02, "layer_gap_is_direct": true, "layer_valence_top_at": "k = (0.5, −0.5)", "layer_conduction_bottom_at": "k = (0.5, −0.5)", "layer_band_gap_hse06_eV": 2.43, "layer_band_gap_with_spin_orbit_eV": 2.0, "layer_ionisation_energy_eV": 5.32, "layer_electron_affinity_eV": 3.29, "layer_magnetic_order": "ferrimagnetic", "layer_net_moment_μB_per_formula_unit": 4.0, "layer_thickness_between_outermost_nuclei_Å": 5.28, "layer_strain_when_freed_percent": {"least": -0.4, "greatest": 0.0}, "layer_spacing_in_the_crystal_Å": 7.33, "shortest_contact_between_layers_Å": 3.37}, "ground_state": {"method": "r²SCAN+U+rVV10", "program": "dft", "energy_above_hull_meV_per_atom": 0, "magnetic_order": "ferrimagnetic", "kind_of_order_is_decided_in_this_method": false}, "notes_on_the_results": {"notes": ["Where the edges lie is less sure than the gap, since other valleys may come close.", "In HSE06, by the DFT code, at the same positions and without spin–orbit coupling, the layer's gap is 2.43 eV. The crystal's gap in HSE06 is 2.39 eV.", "In the DFT code's r²SCAN+U+rVV10, the layer's gap is 2.00 eV with spin–orbit coupling and 2.02 eV without. The run with the coupling was started with the spins along the layer's normal.", "Its electrons with a Hubbard U keep the orbitals that they fill in the crystal.", "The remaining notes are on the crystal's structure and ground state.", "The magnetic order is undecided, since the lowest states are too close to rank with confidence.", "The gap depends on the order: in r²SCAN+U+rVV10 and on the same k-points, another state, with opposed spins and no net moment, has a gap that is 0.09 eV wider."]}, "run_times": {"this_property": ["r²SCAN+U+rVV10 single point, 13 runs (43 atoms, spin-polarised): from 24 s (36 k-points) to 2.4 min (9 k-points, cell with vacuum) on 16 vCPUs, summing to 10 min.", "r²SCAN+U+rVV10 relaxation in a fixed cell, 5 runs (43 atoms, 9 k-points, spin-polarised, cell with vacuum): from 70 s (5 steps) to 88 s (6 steps) on 16 vCPUs (AMD EPYC), summing to 6.8 min.", "r²SCAN+U+rVV10 single point with band energies, 5 runs (43 atoms, spin-polarised, cell with vacuum): from 40 s (4 k-points, bands at 10 k-points) to 2.4 min (9 k-points, bands at 39 k-points) on 16 vCPUs (AMD EPYC), summing to 7.2 min.", "HSE06 single point with band energies, 4 runs (43 atoms, spin-polarised): from 2.8 min to 7.2 min (both of those: 4 k-points, bands at 2 k-points, cell with vacuum) on 32 vCPUs, summing to 18 min.", "PBEsol+U single point, 4 runs (43 atoms, spin-polarised): from 11 s (4 k-points, cell with vacuum) to 21 s (8 k-points) on 16 vCPUs (AMD EPYC), summing to 69 s.", "PBEsol+U search for the lowest filling of the orbitals, 2 runs (43 atoms, spin-polarised, light settings): 1.8 min (8 k-points) and 2.9 min (4 k-points, cell with vacuum) on 16 vCPUs (AMD EPYC).", "r²SCAN+U+rVV10+SOC single point with band energies (43 atoms, 4 k-points, bands at 10 k-points, cell with vacuum): 3.3 min on 16 vCPUs (Intel Xeon).", "Together these used 19 vCPU-hours."]}}